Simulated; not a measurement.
{"formula": "Ir2AuZn8", "space_group": "Cmmm", "property": "orbital make-up of the electronic states", "method": {"name": "r²SCAN, with Löwdin's projections of the states", "program": "our DFT code", "known_error": "In our tests on 61 crystals, our DFT code and VASP agreed within 0.05 eV on a centre and 1 point on a share nine times in ten, but another choice of orbitals often changes a share by 10 to 60% of itself, and typically moves a centre by 0.1 eV, or by 0.3 for an early metal's d and 0.7 for a metal's p."}, "notes": ["Our DFT code projects the states on free atoms' orbitals, made orthogonal by Löwdin's method, and our own script averages over energy, so counts and shares are approximate.", "A shell's centre is the mean energy of the middle 80% of its filled states, over all its element's atoms, and its marks are the means around their 10% and 90% points. Its count includes its share of the bonds, so a formally empty shell has one too.", "In our tests against measurement (in arXiv:1505.05245 and arXiv:2007.11150), r²SCAN put the d states of Zn and Cd 1.6 to 3.2 eV too high.", "Energies are from the Fermi level, and states are counted down to −12 eV, or −17 for Zn 3d. A shell may have gaps between its marks, so its centre is a mean and needn't be a level. Weight in a distant band can pull a mark far out, and the centre too.", "Densities of states are of both spins, and are converged to about 5%, except beside narrow peaks and in dips. Those at the Fermi level are averaged over about 0.1 eV, so beside a steep edge they take in its tail.", "These states are calculated without spin–orbit coupling, which would split Au 5d and Ir 5d."], "caution": "Some of these results are doubtful; see the notes after them.", "structure": {"cell": {"a": 7.825, "b": 10.208, "c": 4.174}, "sites": [["Ir", "4i", 0, 0.1256, 0], ["Au", "2c", 0.5, 0, 0.5], ["Zn", "4h", 0.165, 0, 0.5], ["Zn", "4j", 0, 0.2501, 0.5], ["Zn", "8p", 0.1691, 0.3615, 0]], "relaxed_in": "r²SCAN", "starting_structure": "a calculated one from the Alexandria database"}, "values": {"filled_shells": {"Ir 5d": {"electrons_per_atom": 8.6, "centre_eV": -2.87, "lower_mark_eV": -5.7, "upper_mark_eV": -1.0}, "Au 5d": {"electrons_per_atom": 9.8, "centre_eV": -5.41, "lower_mark_eV": -7.5, "upper_mark_eV": -4.0}, "Zn 3d": {"electrons_per_atom": 10.0, "centre_eV": -7.56, "lower_mark_eV": -8.1, "upper_mark_eV": -6.9}}, "states_at_the_fermi_level_per_eV_per_atom": 0.33, "mean_states_per_eV_per_atom_in_ranges_from_the_fermi_level": {"−1.5 to 0 eV": 0.4, "−0.3 to 0 eV": 0.35, "0 to 0.3 eV": 0.35, "0 to 1.5 eV": 0.29}, "shares_at_the_fermi_level_percent": {"Ir 5d": 32, "Zn 3d": 2, "Au 5d": 1, "the rest": 65}, "states_at_the_fermi_level_per_eV_per_atom_of_its_element": {"Ir 5d": 0.58, "Au 5d": 0.042, "Zn 3d": 0.009}}, "ground_state": {"method": "r²SCAN", "program": "our DFT code", "energy_above_hull_meV_per_atom": 70, "magnetic_order": "none"}, "notes_on_the_results": {"notes": ["Within 1.5 eV of the Fermi level the density of states, per eV and atom and averaged over about 0.1 eV, is highest (0.63) at −1.40 eV. Within 1.5 eV of the Fermi level it is lowest (0.22) at the upper end of that range.", "The rest of the states lies in shells that aren't named, such as most elements' outer s, or in no orbital, as between the atoms. At the Fermi level it is so large that the named shells are a poor description. Most metals' empty p shells aren't projected on, so their neighbours' counts and shares take in part of that weight."]}, "run_times": {"this_property": ["Our DFT code, r²SCAN single point with density of states (11 atoms, 324 k-points, 1,936-point k-mesh for the density of states): 42 s on 16 vCPUs (Intel Xeon)."]}}